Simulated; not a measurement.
{"series": "Ions by the loss of X from B(NMe2)X2, in the gas", "what_changes": "the ligand X", "about": "These values are gathered from the members' own records, and the series may have further members that aren't given here. A pair of members is compared in the methods that have both. The methods disagree on it if two put it in opposite orders, each by more than any stated margin, and it's otherwise too close to tell if one is within that margin. Signs are counted likewise. A percentage is null where the mean size is within the margin. Agreement between methods doesn't show that they're right.", "quantities": [{"quantity": "the threshold at 0 K of dissociative attachment, with the electron on what is lost, in eV", "methods_and_checks": ["A threshold is the least energy that an electron has to bring for the parts at rest, with no barrier or resonance calculated, and a negative one means that the step gives out energy. Single points in PySCF, in a triple-zeta basis with diffuse functions (quadruple zeta for CCSD(T)), on ωB97X-D3(BJ) structures, with a shared spin–orbit shift and, unless the value is vertical, zero-point energy. A member may never have been made. Each ion has the lowest form that any start reached. Other isomers weren't searched for, and may lie lower. Thresholds of attachment aren't checked against measurements."], "members": [{"member": "e⁻ + BH2(NMe2) → BH(NMe2) + H⁻ (X = H)", "ωB97M-V": 3.82, "PBE0-D3(BJ)": 3.76, "r²SCAN-D4": 3.62, "B2GP-PLYP-D3(BJ)": 3.95, "CCSD(T)": 3.81}, {"member": "e⁻ + BMe2(NMe2) → BMe(NMe2) + CH3⁻ (X = Me)", "ωB97M-V": 4.36, "PBE0-D3(BJ)": 4.28, "r²SCAN-D4": 4.1, "B2GP-PLYP-D3(BJ)": 4.28, "CCSD(T)": 4.27}, {"member": "e⁻ + BCl2(NMe2) → BCl(NMe2) + Cl⁻ (X = Cl)", "ωB97M-V": 1.66, "PBE0-D3(BJ)": 1.55, "r²SCAN-D4": 1.42, "B2GP-PLYP-D3(BJ)": 1.57, "CCSD(T)": 1.6}], "agreement": {"margin": 0.05, "all methods": {"on_each_member's_sign": {"agree": 3, "disagree": 0}, "on_each_pair's_order": {"agree": 3, "disagree": 0}}, "PBE0-D3(BJ) against ωB97M-V": {"on_each_member's_sign": {"agree": 3, "disagree": 0}, "on_each_pair's_order": {"agree": 3, "disagree": 0}, "mean_difference": -0.0833, "mean_absolute_difference_as_percent_of_the_mean_size": 2.5, "mean_absolute_difference_in_changes_between_members_as_percent_of_their_mean_size": 1.9}, "r²SCAN-D4 against ωB97M-V": {"on_each_member's_sign": {"agree": 3, "disagree": 0}, "on_each_pair's_order": {"agree": 3, "disagree": 0}, "mean_difference": -0.233, "mean_absolute_difference_as_percent_of_the_mean_size": 7.1, "mean_absolute_difference_in_changes_between_members_as_percent_of_their_mean_size": 2.2}, "B2GP-PLYP-D3(BJ) against ωB97M-V": {"on_each_member's_sign": {"agree": 3, "disagree": 0}, "on_each_pair's_order": {"agree": 3, "disagree": 0}, "mean_difference": -0.0133, "mean_absolute_difference_as_percent_of_the_mean_size": 3.0, "mean_absolute_difference_in_changes_between_members_as_percent_of_their_mean_size": 8.1}, "CCSD(T) against ωB97M-V": {"on_each_member's_sign": {"agree": 3, "disagree": 0}, "on_each_pair's_order": {"agree": 3, "disagree": 0}, "mean_difference": -0.0533, "mean_absolute_difference_as_percent_of_the_mean_size": 1.6, "mean_absolute_difference_in_changes_between_members_as_percent_of_their_mean_size": 3.0}}}, {"quantity": "the threshold at 0 K of dissociative ionisation, in eV", "methods_and_checks": ["A threshold is the least energy that an electron has to bring for the parts at rest, with no barrier or resonance calculated, and a negative one means that the step gives out energy. Single points in PySCF, in a triple-zeta basis with diffuse functions (quadruple zeta for CCSD(T)), on ωB97X-D3(BJ) structures, with a shared spin–orbit shift and, unless the value is vertical, zero-point energy. A member may never have been made. Each ion has the lowest form that any start reached. Other isomers weren't searched for, and may lie lower. The check that follows covers only the members that are marked as within it. On 16 measured thresholds of dissociative ionisation (of halomethanes, three hydrides and three carbonyls), ωB97M-V is off by a mean of 0.25 eV (2.1%), which passes the limit of 3% that was set beforehand, as do its trends."], "members": [{"member": "e⁻ + BH2(NMe2) → BH(NMe2)⁺ + H + 2 e⁻ (X = H)", "ωB97M-V": 10.83, "PBE0-D3(BJ)": 10.83, "r²SCAN-D4": 10.85, "B2GP-PLYP-D3(BJ)": 10.76, "CCSD(T)": 10.9}, {"member": "e⁻ + BMe2(NMe2) → BMe(NMe2)⁺ + CH3 + 2 e⁻ (X = Me)", "ωB97M-V": 9.94, "PBE0-D3(BJ)": 9.94, "r²SCAN-D4": 9.77, "B2GP-PLYP-D3(BJ)": 9.84, "CCSD(T)": 10.02}, {"member": "e⁻ + BCl2(NMe2) → BCl(NMe2)⁺ + Cl + 2 e⁻ (X = Cl)", "ωB97M-V": 11.52, "PBE0-D3(BJ)": 11.57, "r²SCAN-D4": 11.55, "B2GP-PLYP-D3(BJ)": 11.43, "CCSD(T)": 11.55}], "agreement": {"margin": 0.05, "all methods": {"on_each_member's_sign": {"agree": 3, "disagree": 0}, "on_each_pair's_order": {"agree": 3, "disagree": 0}}, "PBE0-D3(BJ) against ωB97M-V": {"on_each_member's_sign": {"agree": 3, "disagree": 0}, "on_each_pair's_order": {"agree": 3, "disagree": 0}, "mean_difference": 0.0167, "mean_absolute_difference_as_percent_of_the_mean_size": 0.2, "mean_absolute_difference_in_changes_between_members_as_percent_of_their_mean_size": 3.2}, "r²SCAN-D4 against ωB97M-V": {"on_each_member's_sign": {"agree": 3, "disagree": 0}, "on_each_pair's_order": {"agree": 3, "disagree": 0}, "mean_difference": -0.04, "mean_absolute_difference_as_percent_of_the_mean_size": 0.7, "mean_absolute_difference_in_changes_between_members_as_percent_of_their_mean_size": 12.7}, "B2GP-PLYP-D3(BJ) against ωB97M-V": {"on_each_member's_sign": {"agree": 3, "disagree": 0}, "on_each_pair's_order": {"agree": 3, "disagree": 0}, "mean_difference": -0.0867, "mean_absolute_difference_as_percent_of_the_mean_size": 0.8, "mean_absolute_difference_in_changes_between_members_as_percent_of_their_mean_size": 1.9}, "CCSD(T) against ωB97M-V": {"on_each_member's_sign": {"agree": 3, "disagree": 0}, "on_each_pair's_order": {"agree": 3, "disagree": 0}, "mean_difference": 0.06, "mean_absolute_difference_as_percent_of_the_mean_size": 0.6, "mean_absolute_difference_in_changes_between_members_as_percent_of_their_mean_size": 3.2}}}, {"quantity": "the threshold at 0 K of dissociative attachment, with the electron on what remains, in eV", "methods_and_checks": ["A threshold is the least energy that an electron has to bring for the parts at rest, with no barrier or resonance calculated, and a negative one means that the step gives out energy. Single points in PySCF, in a triple-zeta basis with diffuse functions (quadruple zeta for CCSD(T)), on ωB97X-D3(BJ) structures, with a shared spin–orbit shift and, unless the value is vertical, zero-point energy. A member may never have been made. Each ion has the lowest form that any start reached. Other isomers weren't searched for, and may lie lower. Thresholds of attachment aren't checked against measurements."], "members": [{"member": "e⁻ + BH2(NMe2) → BH(NMe2)⁻ + H (X = H)", "ωB97M-V": 4.62, "PBE0-D3(BJ)": 4.56, "r²SCAN-D4": 4.55, "B2GP-PLYP-D3(BJ)": 4.67, "CCSD(T)": 4.57}, {"member": "e⁻ + BMe2(NMe2) → BMe(NMe2)⁻ + CH3 (X = Me)", "ωB97M-V": 4.49, "PBE0-D3(BJ)": 4.45, "r²SCAN-D4": 4.25, "B2GP-PLYP-D3(BJ)": 4.43, "CCSD(T)": 4.33}, {"member": "e⁻ + BCl2(NMe2) → BCl(NMe2)⁻ + Cl (X = Cl)", "ωB97M-V": 4.6, "PBE0-D3(BJ)": 4.68, "r²SCAN-D4": 4.65, "B2GP-PLYP-D3(BJ)": 4.64, "CCSD(T)": 4.51}], "agreement": {"margin": 0.05, "all methods": {"on_each_member's_sign": {"agree": 3, "disagree": 0}, "on_each_pair's_order": {"agree": 2, "disagree": 1}}, "PBE0-D3(BJ) against ωB97M-V": {"on_each_member's_sign": {"agree": 3, "disagree": 0}, "on_each_pair's_order": {"agree": 2, "disagree": 0, "too_close_to_tell": 1}, "mean_difference": -0.00667, "mean_absolute_difference_as_percent_of_the_mean_size": 1.3, "mean_absolute_difference_in_changes_between_members_as_percent_of_their_mean_size": 107.7}, "r²SCAN-D4 against ωB97M-V": {"on_each_member's_sign": {"agree": 3, "disagree": 0}, "on_each_pair's_order": {"agree": 2, "disagree": 0, "too_close_to_tell": 1}, "mean_difference": -0.0867, "mean_absolute_difference_as_percent_of_the_mean_size": 2.6, "mean_absolute_difference_in_changes_between_members_as_percent_of_their_mean_size": 223.1}, "B2GP-PLYP-D3(BJ) against ωB97M-V": {"on_each_member's_sign": {"agree": 3, "disagree": 0}, "on_each_pair's_order": {"agree": 2, "disagree": 0, "too_close_to_tell": 1}, "mean_difference": 0.01, "mean_absolute_difference_as_percent_of_the_mean_size": 1.1, "mean_absolute_difference_in_changes_between_members_as_percent_of_their_mean_size": 84.6}, "CCSD(T) against ωB97M-V": {"on_each_member's_sign": {"agree": 3, "disagree": 0}, "on_each_pair's_order": {"agree": 2, "disagree": 0, "too_close_to_tell": 1}, "mean_difference": -0.1, "mean_absolute_difference_as_percent_of_the_mean_size": 2.2, "mean_absolute_difference_in_changes_between_members_as_percent_of_their_mean_size": 84.6}}}]}